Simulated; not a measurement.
{"formula": "K4CaU3O12", "space_group": "Im-3m", "property": "electronic permittivity and Born charges", "method": {"name": "HSE06 perturbation theory, with the ions held, on the structure from r²SCAN", "program": "dft", "known_error": "In our tests of HSE06 on 19 crystals without moments, the electronic permittivity was typically 2% from the measured one, and at worst 35% too low, but no tested crystal had Pa or a heavier actinide."}, "notes": ["The indices and the reflectance, at normal incidence, hold well below the gap and above the vibrations, and the polarisability is by Clausius and Mossotti's relation.", "Tensors have x along a and y in the plane of a and b, and a Born tensor is that of the atom at its site's listed position, with a row for each direction of the field. An element's sites are numbered in the structure's order.", "The structure's stability wasn't tested in HSE06.", "The values leave out spin–orbit coupling.", "The remaining notes are on the crystal's structure and ground state.", "Where empty 5f levels set the gap, that in r²SCAN can be far narrower than a hybrid functional's, and we haven't tested it against measurement.", "With spin–orbit coupling a gap in r²SCAN is usually too narrow, so it needn't be nearer the real one than the gap without."], "values": {"electronic_permittivity": 3.74, "refractive_index": 1.93, "principal_refractive_indices": [1.935, 1.935, 1.935], "birefringence": 0.0, "reflectance_below_the_gap": 0.101, "electronic_polarisability_Å3_per_formula_unit": 36.3, "electronic_permittivity_tensor": [[3.74, 0, 0], [0, 3.74, 0], [0, 0, 3.74]], "born_charges_e": [{"site": "K", "mean": 1.19, "tensor": [[1.19, -0.15, -0.15], [-0.15, 1.19, -0.15], [-0.15, -0.15, 1.19]]}, {"site": "Ca", "mean": 3.14}, {"site": "U", "mean": 6.68, "tensor": [[5.63, 0, 0], [0, 7.2, 0], [0, 0, 7.2]]}, {"site": "O1", "mean": -2.67, "tensor": [[-6.15, 0, 0], [0, -0.92, 0], [0, 0, -0.92]]}, {"site": "O2", "mean": -1.99, "tensor": [[-3.67, 0, 0], [0, -1.14, 0], [0, 0, -1.14]]}]}, "structure": {"cell": {"a": 8.602}, "sites": [["K", "8c", 0.25, 0.25, 0.25], ["Ca", "2a", 0, 0, 0], ["U", "6b", 0, 0.5, 0.5], ["O", "12d", 0.25, 0, 0.5], ["O", "12e", 0.2734, 0, 0]], "relaxed_in": "r²SCAN", "starting_structure": "a measured one from the Crystallography Open Database"}, "ground_state": {"method": "r²SCAN", "program": "dft", "energy_above_hull_meV_per_atom": 0, "magnetic_order": "none"}, "run_times": {"this_property": ["HSE06 single point (20 atoms, 3×3×3 k-mesh): 41 s on 16 vCPUs (Intel Xeon).", "HSE06 DFPT permittivity and Born charges with their ground state (20 atoms, 3×3×3 k-mesh): 42 s on 32 vCPUs (AMD EPYC).", "Together these used 33 vCPU-minutes."]}}